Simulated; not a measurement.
{"material": "amorphous SiO₂/largely crystalline HfO₂ with an oxide layer of 75% Sn and 25% Tm", "family": "dipole layers between amorphous silica and largely crystalline hafnia", "design": {"dopant": "Sn", "codopant": "Tm", "share": 25}, "added_cations_1e14_per_cm2": {"Sn": 5.44, "Tm": 1.81}, "method": "Learned potentials made this structure. NEP89 quenched the two films, and PET-MAD relaxed them, and then, with every mass set to 25 u, melted the middle of the stack at 5000 K, held it at 3200 K for 4.5 ps, cooled it to 1400 K in 9 ps and then to 100 K, and relaxed it. r²SCAN in our DFT code at 500 eV (PAW, Γ point, dipole correction) then relaxed it for up to 12 steps, towards 0.12 eV/Å. Atoms tagged 0 stayed where the potentials put them, and those tagged 2 moved as one body. The undoped stacks' and crystalline oxides' values were calculated beforehand in our DFT code, with the same PAW files. A threshold shift is the vacuum step of a blank, which is the same stack with a layer of HfO₂, less this stack's. The learned potential is poor for open 4f shells, so it melted Lu in place of Tm, and only the DFT relaxation tells the two apart. There Tm is trivalent, with its 4f electrons held in the core, so their levels are left out of the gap.", "check_against_measurements": "This method missed its check: for six elements, differences between mean shifts were 0.32 V off, where 0.25 was allowed and predicting no change gives 0.44. That supports a large change's direction, and not its size. The other quantities are unchecked. No measured shift was compared for Sn. No measured shift was compared for Tm.", "limits": "There is no silicon channel, gate metal or fixed charge, and the layer was put at the interface by hand. The potentials have no explicit long-range electrostatics. PET-MAD's energies favour large dipoles more than r²SCAN's do, so it probably exaggerates differences between layers. The slab's free faces can set its gap. The melt's height is fixed by an assumed volume for each oxide, which the added thickness mostly repeats.", "note": "This is one small glass. Its step scatters from glass to glass by 0.6 to 1.2 V, depending on the layer, so only the mean of many is a prediction. A state's shares are as our DFT code divides it among the atoms, and another division would give other shares.", "caution": "Some of these results are doubtful; see the notes after them.", "zero_of_the_shifts": "The blank only adds HfO₂ to HfO₂, which should shift nothing, yet its vacuum step lies 0.26 ± 0.05 V from that of the stack with no layer, for an unknown cause. So the zero of these shifts is unsure by about that much, and those from the blank were mostly more negative than the measured ones. This layer's mean shift is negative from the blank and positive from the stack with no layer, so the calculation doesn't show which way it moves a threshold.", "threshold_shift_of_all_cells_V": {"mean": -0.07, "standard_error": 0.075, "cells": 117, "mean_from_the_stack_with_no_layer": 0.19}, "r2SCAN": {"vacuum_step_hafnia_less_silica_eV": -1.558, "slab_gap_eV": 2.518, "highest_filled_state_shares": {"O": 0.95, "Si": 0.0, "Hf": 0.04, "Sn": 0.01, "Tm": 0.0}, "lowest_empty_state_shares": {"O": 0.58, "Si": 0.02, "Hf": 0.05, "Sn": 0.34, "Tm": 0.01}, "threshold_shift_V": 0.456, "largest_force_left_eV_per_angstrom": 0.433, "dopants": {"Sn": {"effective_coordination_number": 5.02, "oxygen_bond_angstrom": 2.053, "share_of_its_oxygens_on_Si": 0.38, "share_of_its_oxygens_on_Hf": 0.5}, "Tm": {"effective_coordination_number": 4.71, "oxygen_bond_angstrom": 2.165, "share_of_its_oxygens_on_Si": 0.6, "share_of_its_oxygens_on_Hf": 0.1}}, "Si_O_Si_bridges": 41, "oxygens_on_one_Si": 14, "O_O_bonds": 0}, "structure_from_the_learned_potentials": {"cell_angstrom": [10.5, 10.5, 29.0], "elements": "O Si O Si O O Si Si O Si O Si O O O O Si O O O O Si Si O O O Si O O O O O Si O O O O Si O O O O Si O O Si Si Si O O O Si O O Si O O O O O O Si Si O O O O O Si Si Si Si O O O O O Hf O Hf O Hf O O O O Hf O O O Hf O O O Hf Hf O O O O O Hf O O O Hf O O O O O Hf Hf Hf Hf Hf Hf O O Hf O O O O Hf Hf O Hf O O Hf O Hf O O O O Hf Hf Hf O O O O O O Sn Sn O Sn O O O Sn O O Tm O Sn Sn O O O O Tm O O", "tags": "11000111100000111010100001100110101010001001010000001100100111111111110012121112111122121221121111122122122212211212212221221212222211112212121111111111111111111111111", "positions_angstrom": [[2.283, 7.422, 16.304], [5.696, 0.935, 9.754], [5.775, 4.204, 5.401], [0.482, 7.724, 6.045], [7.397, 4.171, 7.411], [2.773, 3.741, 9.882], [6.519, 0.863, 12.456], [1.964, 9.671, 12.153], [4.145, 4.605, 12.048], [7.151, 4.893, 5.965], [1.87, 5.605, 8.28], [2.647, 4.184, 8.29], [4.549, 8.046, 6.303], [10.038, 4.964, 7.276], [6.552, 2.299, 9.382], [9.384, 0.052, 16.389], [6.509, 6.476, 9.6], [0.224, 9.252, 5.5], [7.538, 7.743, 9.66], [6.677, 8.81, 7.416], [5.328, 1.093, 11.324], [1.114, 0.074, 5.953], [10.056, 5.0, 5.645], [2.691, 8.866, 8.206], [0.391, 0.531, 7.321], [1.988, 3.343, 12.58], [2.691, 4.399, 11.373], [0.072, 7.45, 7.62], [1.223, 1.496, 5.172], [10.087, 5.837, 9.721], [10.264, 1.978, 12.144], [8.544, 4.627, 5.141], [3.409, 9.645, 9.483], [0.797, 4.043, 5.165], [0.596, 10.447, 18.268], [3.434, 2.932, 5.456], [6.792, 10.255, 9.557], [5.918, 7.465, 6.934], [4.088, 4.281, 7.555], [10.306, 6.548, 5.163], [9.05, 5.739, 11.991], [8.363, 1.619, 7.506], [0.286, 5.98, 8.301], [9.082, 3.462, 10.464], [2.669, 10.062, 6.006], [7.861, 5.667, 16.456], [9.507, 0.617, 8.129], [7.537, 9.067, 8.761], [5.611, 6.534, 8.226], [2.092, 7.518, 5.993], [8.942, 9.605, 8.233], [4.738, 3.371, 6.359], [7.904, 1.276, 11.686], [9.73, 1.111, 9.674], [7.131, 2.637, 7.896], [1.788, 3.089, 7.418], [7.472, 5.216, 9.781], [5.706, 2.26, 7.129], [6.842, 6.506, 5.997], [5.025, 6.994, 13.27], [4.494, 8.673, 10.201], [9.171, 1.934, 10.958], [5.378, 5.662, 12.38], [5.612, 6.47, 10.951], [6.482, 4.776, 13.06], [2.253, 10.005, 10.561], [6.48, 9.735, 12.687], [4.285, 0.482, 9.024], [1.061, 1.996, 13.022], [8.886, 5.061, 10.569], [1.808, 2.898, 5.781], [3.081, 8.616, 6.64], [1.998, 0.163, 20.348], [2.074, 8.942, 23.855], [9.212, 2.614, 19.929], [5.574, 8.94, 23.851], [5.6, 0.142, 20.139], [0.33, 6.858, 19.705], [0.189, 7.982, 17.694], [3.825, 2.543, 23.418], [0.315, 2.642, 17.875], [3.636, 1.278, 19.77], [3.564, 2.584, 14.754], [8.638, 4.23, 16.467], [3.827, 4.012, 22.027], [7.326, 4.011, 22.036], [5.38, 3.805, 18.351], [2.083, 6.499, 23.8], [4.409, 7.828, 17.673], [0.324, 4.015, 22.039], [7.324, 2.538, 23.422], [3.641, 10.212, 18.496], [5.54, 2.864, 16.59], [9.074, 6.498, 23.807], [4.005, 6.734, 19.672], [0.364, 1.357, 19.77], [3.472, 2.548, 17.978], [7.759, 5.789, 18.12], [2.132, 5.384, 20.108], [2.078, 3.691, 23.847], [7.328, 1.286, 21.836], [5.688, 9.548, 18.298], [3.833, 6.54, 21.841], [0.317, 1.289, 21.841], [5.301, 2.559, 19.856], [5.577, 5.13, 22.324], [0.322, 9.261, 22.042], [7.327, 6.539, 21.845], [7.367, 8.346, 18.091], [3.823, 9.26, 22.035], [9.072, 3.69, 23.855], [9.086, 4.088, 18.523], [2.014, 4.074, 18.482], [3.826, 7.792, 23.428], [2.13, 9.035, 17.73], [0.324, 7.794, 23.435], [9.074, 5.131, 22.331], [2.188, 7.857, 19.414], [5.576, 1.247, 23.787], [7.325, 7.791, 23.432], [3.823, 1.286, 21.836], [9.096, 0.114, 20.081], [7.327, 9.258, 22.037], [5.576, 6.496, 23.801], [9.035, 9.555, 18.204], [0.323, 2.543, 23.425], [3.923, 5.148, 14.842], [5.575, 10.374, 22.318], [0.326, 6.541, 21.85], [9.072, 8.942, 23.859], [2.073, 10.378, 22.324], [5.572, 3.688, 23.848], [7.401, 6.964, 19.713], [5.577, 7.965, 19.91], [7.276, 3.255, 18.593], [9.113, 5.418, 20.197], [2.073, 1.251, 23.792], [9.073, 10.378, 22.325], [7.311, 1.588, 19.775], [2.078, 5.131, 22.325], [5.227, 10.358, 16.494], [9.071, 1.248, 23.798], [2.236, 0.324, 16.278], [5.597, 5.379, 20.012], [6.253, 5.674, 16.047], [9.189, 8.0, 19.828], [2.194, 4.11, 14.648], [0.454, 6.369, 16.261], [7.357, 0.353, 18.232], [4.995, 8.6, 12.121], [1.837, 5.716, 11.455], [1.691, 4.567, 16.501], [0.778, 2.414, 14.623], [4.193, 6.467, 16.247], [1.8, 0.613, 12.924], [8.972, 6.705, 15.85], [0.336, 6.661, 12.461], [0.279, 5.418, 18.238], [0.428, 1.213, 16.381], [4.06, 1.383, 16.271], [1.966, 2.663, 19.94], [0.725, 8.689, 12.348], [3.285, 9.104, 12.884], [3.833, 5.282, 18.038], [5.682, 3.547, 14.542], [6.25, 1.724, 13.758], [0.899, 5.709, 14.336]]}, "structure_after_r2SCAN": {"cell_angstrom": [10.5, 10.5, 29.0], "elements": "O Si O Si O O Si Si O Si O Si O O O O Si O O O O Si Si O O O Si O O O O O Si O O O O Si O O O O Si O O Si Si Si O O O Si O O Si O O O O O O Si Si O O O O O Si Si Si Si O O O O O Hf O Hf O Hf O O O O Hf O O O Hf O O O Hf Hf O O O O O Hf O O O Hf O O O O O Hf Hf Hf Hf Hf Hf O O Hf O O O O Hf Hf O Hf O O Hf O Hf O O O O Hf Hf Hf O O O O O O Sn Sn O Sn O O O Sn O O Tm O Sn Sn O O O O Tm O O", "tags": "11000111100000111010100001100110101010001001010000001100100111111111110012121112111122121221121111122122122212211212212221221212222211112212121111111111111111111111111", "positions_angstrom": [[3.401, 7.127, 15.863], [5.73, 0.94, 9.797], [5.775, 4.204, 5.401], [0.482, 7.724, 6.045], [7.397, 4.171, 7.411], [2.914, 3.683, 9.812], [6.801, 0.553, 12.383], [2.088, 9.348, 12.148], [3.964, 4.77, 12.104], [7.151, 4.893, 5.965], [1.87, 5.605, 8.28], [2.647, 4.184, 8.29], [4.549, 8.046, 6.303], [10.038, 4.964, 7.276], [6.546, 2.313, 9.392], [10.516, -0.342, 15.971], [6.505, 6.465, 9.599], [0.224, 9.252, 5.5], [7.487, 7.762, 9.695], [6.677, 8.81, 7.416], [5.54, 0.998, 11.416], [1.114, 0.074, 5.953], [10.056, 5.0, 5.645], [2.691, 8.866, 8.206], [0.391, 0.531, 7.321], [2.437, 2.898, 12.327], [2.63, 4.237, 11.296], [0.072, 7.45, 7.62], [1.223, 1.496, 5.172], [10.008, 5.845, 9.68], [10.505, 2.002, 12.113], [8.544, 4.627, 5.141], [3.453, 9.598, 9.48], [0.797, 4.043, 5.165], [1.741, 10.084, 17.824], [3.434, 2.932, 5.456], [6.829, 10.284, 9.535], [5.918, 7.465, 6.934], [4.088, 4.281, 7.555], [10.306, 6.548, 5.163], [9.053, 5.619, 12.055], [8.363, 1.619, 7.506], [0.286, 5.98, 8.301], [9.11, 3.424, 10.48], [2.669, 10.062, 6.006], [9.014, 5.302, 15.938], [9.507, 0.617, 8.129], [7.537, 9.067, 8.761], [5.611, 6.534, 8.226], [2.092, 7.518, 5.993], [8.942, 9.605, 8.233], [4.738, 3.371, 6.359], [8.146, 1.166, 11.704], [9.844, 1.107, 9.649], [7.131, 2.637, 7.896], [1.788, 3.089, 7.418], [7.469, 5.222, 9.815], [5.706, 2.26, 7.129], [6.842, 6.506, 5.997], [5.437, 6.835, 13.368], [4.597, 8.635, 10.105], [9.359, 1.916, 10.957], [5.429, 5.472, 12.368], [5.573, 6.46, 10.982], [6.564, 4.39, 12.381], [2.3, 9.819, 10.594], [6.746, 9.425, 12.454], [4.279, 0.507, 9.145], [1.355, 1.767, 12.903], [8.904, 5.032, 10.586], [1.808, 2.898, 5.781], [3.081, 8.616, 6.64], [3.129, -0.228, 19.887], [3.214, 8.547, 23.398], [10.328, 2.244, 19.474], [6.714, 8.545, 23.394], [6.753, -0.245, 19.688], [1.475, 6.494, 19.293], [1.291, 7.619, 17.25], [4.965, 2.148, 22.961], [1.46, 2.277, 17.472], [4.772, 0.897, 19.317], [4.46, 2.282, 14.321], [9.809, 3.881, 15.982], [4.967, 3.617, 21.57], [8.466, 3.616, 21.579], [6.476, 3.438, 17.967], [3.223, 6.104, 23.343], [5.616, 7.434, 17.193], [1.464, 3.62, 21.582], [8.464, 2.143, 22.965], [4.793, 9.78, 18.104], [6.617, 2.531, 16.177], [10.214, 6.103, 23.35], [5.136, 6.35, 19.192], [1.5, 0.997, 19.337], [4.625, 2.182, 17.583], [8.879, 5.446, 17.588], [3.263, 5.004, 19.672], [3.218, 3.296, 23.39], [8.468, 0.891, 21.379], [6.827, 9.169, 17.856], [4.973, 6.145, 21.384], [1.457, 0.894, 21.384], [6.45, 2.171, 19.452], [6.717, 4.734, 21.867], [1.462, 8.866, 21.585], [8.467, 6.144, 21.388], [8.515, 7.971, 17.65], [4.963, 8.865, 21.578], [10.212, 3.295, 23.398], [10.204, 3.704, 18.061], [3.187, 3.68, 18.06], [4.966, 7.396, 22.971], [3.272, 8.725, 17.29], [1.464, 7.399, 22.978], [10.214, 4.736, 21.874], [3.324, 7.464, 18.927], [6.716, 0.852, 23.33], [8.464, 7.396, 22.975], [4.963, 0.89, 21.379], [10.233, -0.264, 19.624], [8.466, 8.863, 21.58], [6.716, 6.101, 23.344], [10.149, 9.187, 17.765], [1.463, 2.148, 22.968], [4.976, 4.717, 14.526], [6.715, 9.979, 21.861], [1.466, 6.146, 21.393], [10.212, 8.547, 23.402], [3.213, 9.983, 21.867], [6.712, 3.293, 23.391], [8.538, 6.57, 19.253], [6.713, 7.573, 19.449], [8.39, 2.89, 18.125], [10.197, 5.028, 19.731], [3.213, 0.856, 23.335], [10.213, 9.983, 21.868], [8.436, 1.221, 19.323], [3.217, 4.736, 21.868], [6.299, 9.926, 16.057], [10.21, 0.852, 23.342], [3.398, -0.002, 15.849], [6.75, 4.994, 19.558], [7.462, 5.302, 15.384], [10.322, 7.61, 19.4], [3.155, 3.752, 14.256], [1.613, 6.016, 15.945], [8.478, -0.005, 17.77], [5.177, 8.374, 11.986], [1.463, 5.26, 11.402], [2.831, 4.243, 16.131], [1.479, 2.222, 14.49], [5.289, 6.284, 15.634], [1.798, 0.249, 12.948], [10.114, 6.335, 15.249], [0.347, 6.365, 12.798], [1.382, 5.066, 17.832], [1.56, 0.822, 15.992], [5.289, 1.021, 15.63], [3.099, 2.28, 19.537], [0.92, 8.311, 12.395], [3.49, 8.838, 12.806], [4.975, 4.932, 17.592], [6.757, 3.374, 14.227], [6.683, 1.206, 13.839], [1.861, 5.33, 14.054]]}, "notes_on_the_results": {"known_limit": "Where our DFT code holds a lanthanide's 4f shell in the core, it uses pslibrary's PAW files with an added f projector. That projector was set by agreement with VASP, so a repeat in VASP isn't wholly independent. "}, "run_times": ["melt and quench of 2 cells with the learned potential PET-MAD, 64 runs (167 atoms): 2,134 to 5,450 s each on 4 vCPUs (AMD EPYC, Intel Xeon).", "r²SCAN relaxation in our DFT code, 127 runs (167 atoms): 148 to 1,973 s each on 16 vCPUs (AMD EPYC, Intel Xeon).", "HSE06 single point in our DFT code, 4 runs (167 atoms): 492 to 807 s each on 16 vCPUs (AMD EPYC)."]}